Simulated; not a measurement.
{"formula": "NaBaP3O9", "space_group": "P2_12_12_1", "property": "point defect", "of": {"defect": "Ba vacancy"}, "method": {"name": "r²SCAN supercell at one k-point, searched from several starting structures in PBEsol, corrected for its size, and set against HSE06's band edges", "program": "VASP 6.6.1, with our DFT code for the band edges and the permittivity, and pydefect 0.10.1 for the correction"}, "notes": ["Charges from +2 to −2 were calculated, in a supercell of 112 atoms whose images lie 11.5 Å apart. There, at one mean-value k-point, away from Γ, VASP relaxed 53 defect structures with PBEsol, and then, with r²SCAN, the best at each charge that the defect held. A relaxation stops, often at its first step in the second functional, once it is predicted to gain under 4 meV more in the first or 8 meV in the second, and that gain is counted. One that runs out of steps may have up to 50 meV left. The size correction (after Kumagai and Oba) uses a static permittivity of 5.9 to 6.4 by axis.", "The remaining notes are on the crystal's structure and ground state.", "The gap in r²SCAN is typically 20 to 30% too narrow, by our tests."], "caution": "Some of these results are doubtful; see the notes after them.", "structure": {"cell": {"a": 5.773, "b": 11.09, "c": 12.32}, "sites": [["Na", "4a", 0.102, 0.0245, 0.3647], ["Ba", "4a", 0.0965, 0.3925, 0.4176], ["P", "4a", 0.09, 0.2996, 0.6854], ["P", "4a", 0.1022, 0.6512, 0.6438], ["P", "4a", 0.115, 0.9121, 0.6292], ["O", "4a", 0.0106, 0.0611, 0.9275], ["O", "4a", 0.0218, 0.999, 0.5481], ["O", "4a", 0.0846, 0.1805, 0.7593], ["O", "4a", 0.0816, 0.4028, 0.7766], ["O", "4a", 0.1062, 0.7785, 0.58], ["O", "4a", 0.1224, 0.8038, 0.8846], ["O", "4a", 0.1576, 0.062, 0.1807], ["O", "4a", 0.169, 0.3741, 0.1943], ["O", "4a", 0.1845, 0.6931, 0.1271]], "relaxed_in": "r²SCAN", "starting_structure": "a measured one from the Crystallography Open Database"}, "values": {"stable_charges": null, "transition_levels": null, "formation_energy_with_fermi_level_at_valence_band_top_eV": null, "formation_energy_with_fermi_level_in_mid_gap_eV": null}, "ground_state": {"method": "r²SCAN", "program": "our DFT code", "energy_above_hull_meV_per_atom": 0, "magnetic_order": "none"}, "notes_on_the_results": {"notes": ["The band edges are HSE06's, by our DFT code, 7.5 eV apart. Aligned by the mean electrostatic potential, HSE06's valence-band top lies 0.85 eV below r²SCAN's, and its conduction-band bottom 0.31 eV above r²SCAN's, whose gap is 6.29 eV with the supercell's settings. Unless it is said below, a deep level stays put while those edges move, so its depth changes by that edge's shift.", "The defect's levels aren't settled, since at a charge of +2, +1 and 0 a run didn't finish or didn't settle.", "The study goes on without counting those runs of the defect, so none of the numbers below is settled. As the Fermi level rises through the gap, the defect's charge goes from 0 to −1, then −2. (0/−1) isn't settled: at a charge of 0, a state that holds its hole may be missing. (−1/−2) lies 2.83 eV above the valence-band top and 4.62 eV below the conduction-band bottom: its hole traps itself on a single O (one with 1 Na and 1 P neighbours). That comes from the closed shell's own orbital, counted from the band edge, which avoids the self-interaction that spreads such a carrier. This level moves with that edge, so HSE06's shift is no part of its depth. It isn't known whether the defect can turn positive.", "At a charge of −2, its 8 nearest O (at first 2.67 to 3.03 Å away) move by up to 0.3 Å outwards. At a charge of −1 the defect has the trapped hole. 80% of its orbital is on one O, with 12% on another O nearby. The first O's bond to P, of 1.46 Å, lengthens by 0.09 Å, and its bond to Na, of 2.24 Å, lengthens by 0.22 Å. The O moves 0.23 Å relative to those neighbours.", "Formation energy, not settled: −0.35 eV with the Fermi level in mid-gap (4.02 eV or less at the valence-band top and −7.80 eV at the conduction-band bottom), under the conditions of growth that favour the defect most, with a chemical potential, counted from the element at 0 K, of −8.76 eV for Ba, in equilibrium with O₂ gas at 1000 K and 1 bar, solid NaPO₃ from the Materials Project and solid Ba₂P₆O₁₇ from the Materials Project. Under the conditions that favour it least, it costs 3.54 eV more. Where the energy is below zero, the defect would form until it had moved the Fermi level.", "At a charge of −1 the defect can capture an electron from the conduction-band bottom, which frees 4.62 eV. Its luminescence isn't settled, since its levels aren't, so these numbers are only for information. The atoms then move, by 3.3 amu^½ Å in mass-weighted distance, and give 1.49 eV to phonons, so the emission peaks at 3.13 eV. Of that relaxation, 0.38 eV is the correction for the cell's size, mostly for the ions' polarisation beyond it. The motion and its forces are only those within the cell. By the forces that set off that motion, the phonons' mean energy is 97 meV, and so the Huang–Rhys factor is 15. That makes the band 0.90 eV wide at half its height in the cold, and 0.92 eV at 300 K. The two states' parabolas cross 1.6 eV up, which is the classical barrier to capture without light. Any error in HSE06's gap passes into these energies.", "At a charge of +2, +1 and 0 at least one starting structure didn't settle, or rearranged the whole cell, and is left out. At a charge of 0 or above, the vacancy's holes can bond the anions around it in many ways. So further starting structures brought those anions together, or moved one towards the empty site. The most promising new structures, if any, were also relaxed in r²SCAN, and count where it finds them clearly lower. A still lower one isn't ruled out.", "These further numbers aren't settled. A state at a charge of +1 isn't counted, since this method can't put a further, loosely held hole on the same footing as the trapped first one. If it is counted, then by r²SCAN's own states, at +2, +1, 0, −1 and −2, without the trapped one, (+1/0) lies 0.20 eV above the valence-band top, and (0/−1) lies 0.92 eV above the valence-band top. A carrier in a wide orbital is counted from its band edge there, and moves with it from r²SCAN to HSE06. The energy of so spread a hole depends on the cell. At its one k-point, the perfect crystal's highest filled level lies 0.00 eV below the valence-band top."], "on_the_method": {"known_error": "This sort of defect wasn't checked systematically, but donors' levels deeper than 0.1 eV were 0.4 eV from measured ones on average, and anion vacancies' 0.6 eV; formation energies were 0.5 eV off for Schottky and Frenkel pairs, nearly all in halides, and a like calculation of neutral oxygen vacancies was 0.8 eV off."}}, "run_times": {"this_property": ["Our DFT code, r²SCAN single point (56 atoms, 12 k-points): 51 s on 4 vCPUs (AMD EPYC).", "Our DFT code, HSE06 single point with band energies (56 atoms, 8 k-points, bands at 2 k-points): 4.3 min on 32 vCPUs (AMD EPYC).", "Our DFT code, r²SCAN single point with band energies (56 atoms, 45 k-points, bands at 4 k-points): 24 s on 16 vCPUs (AMD EPYC).", "Our DFT code, r²SCAN DFPT Γ-point phonons, permittivity and Born charges with their ground state (56 atoms, 12 k-points, further k-points of its own for the field's response): 4.7 min on 16 vCPUs (AMD EPYC).", "pydefect, finite-size charge corrections, 25 runs: 2 to 4 s each on 4 vCPUs, summing to 66 s.", "Its runs, timed or not, include those on the perfect crystal, and any on an element, but not those behind its hull of competing phases."]}}